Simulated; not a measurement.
{"formula": "Mn5Ge3", "space_group": "P6_3/mcm", "property": "vacancy", "of": {"defect": "Ge vacancy", "charge": 0}, "method": {"name": "r²SCAN supercell, relaxed in a fixed cell", "program": "dft", "known_error": "In 25 pure metals the vacancy's energy was 0.3 eV from the measured one on average and up to 1.1 eV off; no alloy or metallic compound was checked, and of magnetic compounds only two oxides, whose O vacancies were 0.3 and 0.9 eV too high."}, "notes": ["It is in a ferromagnetic supercell of 96 atoms that repeats every 10.0 Å.", "In the compound the chemical potential of Ge is at most its element's, and wherever it is lower, the vacancy costs less by as much.", "The remaining notes are on the crystal's structure and ground state.", "r²SCAN can give a metal moments that are too large, or that the real one lacks, and can choose the wrong order.", "r²SCAN's large moments on Mn made several metals' volumes over 5% too large in our tests."], "structure": {"cell": {"a": 7.19, "c": 5.002}, "sites": [["Mn", "4d", "1/3", "2/3", 0], ["Mn", "6g", 0.2413, 0, 0.25], ["Ge", "6g", 0.6052, 0, 0.25]], "relaxed_in": "r²SCAN", "starting_structure": "a calculated one from the Materials Project"}, "values": {"formation_energy_with_its_atom_put_in_its_element_eV": 2.07, "the_same_with_no_atom_moved_eV": 2.17, "element_as": "Ge (space group Fd-3m)", "change_of_net_moment_muB": 2.5}, "ground_state": {"method": "r²SCAN", "program": "dft", "energy_above_hull_meV_per_atom": 0, "magnetic_order": "ferromagnetic"}, "notes_on_the_results": {"notes": ["Relaxing moves the nearest atoms: 9 Mn by between 0.10 Å inwards and 0.05 Å outwards; 2 Ge by 0.07 Å inwards on average.", "A learned potential (PET-OMat) gave DFT its first guess, and found no other low minimum by pushing the atoms around this vacancy."]}, "run_times": {"this_property": ["The learned potential PET-OMat, relaxations of a supercell with a vacancy (95 atoms, 1 defect position): 29 s on 16 vCPUs (Intel Xeon).", "r²SCAN relaxation in a fixed cell, 2 runs (3×3×3 k-mesh, spin-polarised): 7.3 min (96 atoms, 4 steps) and 8.1 min (95 atoms, 6 steps) on 16 vCPUs (AMD EPYC).", "r²SCAN single point, 3 runs (spin-polarised): from 31 s (16 atoms, 900 k-points) to 16 min (95 atoms, 150 k-points) on 16 vCPUs (AMD EPYC), summing to 21 min.", "r²SCAN single point (16 atoms, 162 k-points, spin-polarised): 26 s on 4 vCPUs (AMD EPYC).", "Together these used 9.8 vCPU-hours.", "Its runs, timed or not, include those on the perfect crystal, but not any shared ones behind its element's energy."]}}